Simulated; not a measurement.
{"formula": "Ti6Ni5Cu", "space_group": "P-1", "property": "electric field gradients and quadrupole couplings", "method": {"name": "r²SCAN", "program": "our DFT code", "known_error": "In our tests on 74 crystals, none a known magnet or with a U, 83 quadrupole couplings lay typically 10% from the measured ones, but small ones can be far off, and in four salts with nearly degenerate d orbitals Fe's Mössbauer splittings were mostly 1.6 to 3 times too large."}, "notes": ["The gradients are for atoms at rest. Vzz is the tensor's principal value of largest size. A coupling is the size of eQVzz/h, for the isotope's tabulated quadrupole moment Q (Stone, IAEA, INDC(NDS)-0833, 2021). A site's number counts its element's sites in the structure's order.", "The gradients are those of the magnetic state, whose order, uneven filling of the orbitals or slight distortion can give a site a gradient or an asymmetry that the structure's symmetry forbids. Where it makes a site's atoms differ, the largest is given. An NQR line leaves out the hyperfine field of that order, which would split it.", "The remaining notes are on the crystal's structure and ground state.", "r²SCAN can give a metal moments that are too large, or that the real one lacks, and can choose the wrong order."], "caution": "Some of these results are doubtful; see the notes after them.", "values": {"sites": {"Ti1": {"Vzz_1e21_V_per_m2": -2.2, "asymmetry": 0.23, "isotope": "49Ti", "quadrupole_coupling_size_MHz": 13.1, "highest_NQR_line_MHz": 2.8}, "Ti2": {"Vzz_1e21_V_per_m2": 0.91, "asymmetry": 0.89, "isotope": "49Ti", "quadrupole_coupling_size_MHz": 5.44, "highest_NQR_line_MHz": 1.07}, "Ti3": {"Vzz_1e21_V_per_m2": 1.88, "asymmetry": 0.4, "isotope": "49Ti", "quadrupole_coupling_size_MHz": 11.2, "highest_NQR_line_MHz": 2.36}, "Ni1": {"Vzz_1e21_V_per_m2": 3.46, "asymmetry": 0.73, "isotope": "61Ni", "quadrupole_coupling_size_MHz": 13.5, "highest_NQR_line_MHz": 7.35}, "Ni2": {"Vzz_1e21_V_per_m2": -2.79, "asymmetry": 0.95, "isotope": "61Ni", "quadrupole_coupling_size_MHz": 10.9, "highest_NQR_line_MHz": 6.24}, "Ni3": {"Vzz_1e21_V_per_m2": 2.88, "asymmetry": 0.95, "isotope": "61Ni", "quadrupole_coupling_size_MHz": 11.3, "highest_NQR_line_MHz": 6.43}, "Cu": {"Vzz_1e21_V_per_m2": -2.85, "asymmetry": 0.6, "Vzz_axis": "at 65° to its shortest bond (to Ti)", "isotope": "63Cu", "quadrupole_coupling_size_MHz": 15.2, "highest_NQR_line_MHz": 8.03}}}, "structure": {"cell": {"a": 4.258, "b": 6.271, "c": 7.145, "alpha": 115.98, "beta": 106.54, "gamma": 90.44}, "sites": [["Ti", "2i", 0.1351, 0.4072, 0.3299], ["Ti", "2i", 0.178, 0.9299, 0.3646], ["Ti", "2i", 0.4722, 0.2249, 0.9581], ["Ni", "1a", 0, 0, 0], ["Ni", "2i", 0.393, 0.7998, 0.6815], ["Ni", "2i", 0.395, 0.3864, 0.6865], ["Cu", "1c", 0, 0.5, 0]], "relaxed_in": "r²SCAN", "starting_structure": "a calculated one from the Alexandria database"}, "ground_state": {"method": "r²SCAN", "program": "our DFT code", "energy_above_hull_meV_per_atom": 35, "magnetic_order": "antiferromagnetic", "kind_of_order_is_decided_in_this_method": false}, "notes_on_the_results": {"notes": ["By Löwdin's projections, Cu's d orbitals hold 9.65 electrons, and dxy + dx²−y² − (dxz + dyz)/2 − dz² is +0.01, with z along the axis of Vzz. These counts move charge from anions to cations, so they compare only between sites with like neighbours, and to about 0.03 electron. A positive imbalance makes Vzz more positive, but uneven p orbitals, which aren't counted, often outweigh it.", "The gradient at Ni1, Ni2 and Ni3 is less sure than the known error says. In our repeats of gradients over 0.3 × 10²¹ V/m² that passed our other checks, our DFT code's and VASP's sizes differed by over a quarter at 17 of 48 sites of Ni and 12 of 44 of Ir, against 4% of all others.", "At Ti1, Ti2, Ti3, Ni1, Ni2 and Ni3, a coarser mesh of k-points may change the gradient by up to a quarter, or by 0.04 × 10²¹ V/m² where it is small.", "Where the asymmetry is near 1, Vzz's sign and axis say little.", "The remaining notes are on the crystal's structure and ground state.", "The magnetic order is undecided, since the lowest states are too close to rank with confidence."]}, "run_times": {"this_property": ["Our DFT code, r²SCAN single point with electric field gradients (24 atoms, 648 k-points, spin-polarised): 6.0 min on 32 vCPUs (Intel Xeon).", "Our DFT code, r²SCAN single point with electric field gradients (24 atoms, 280 k-points, spin-polarised): 1.8 min on 16 vCPUs (AMD EPYC).", "Our DFT code, r²SCAN single point (24 atoms, 280 k-points, spin-polarised): 5.5 min on 16 vCPUs (Intel Xeon).", "Together these used 5.2 vCPU-hours."]}}